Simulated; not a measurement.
{"formula": "Cs4Np3O10", "space_group": "I4/mmm", "property": "magnetic ground state among collinear orders", "method": {"name": "r²SCAN+U (U = 1 eV on Np)", "program": "dft", "known_error": "Our tests don't give its error for the magnetic order of a compound of Np or Pu, and it can choose the wrong order, or give one to a crystal that really has none."}, "notes": ["The moments are spins alone, and a site's is that within a sphere whose radius is about 0.4 of its atom's shortest bond.", "A label such as Np1 counts that element's sites, in the structure's order.", "The values with spin–orbit coupling rest on a further run, with no atom moved and the spins started along c. All the others leave it out. A small change in an actinide's spin doesn't show that the coupling matters little.", "The moments on neptunium are the spins alone, without the orbital moment, which opposes the spin and is usually as large or larger. The real moments on neptunium, and their order, may be quite different, or they may vanish.", "The ground state's band edges weren't searched for again with spin–orbit coupling, so its gap with that may be too wide. The ground state's two gaps alone don't show whether spin–orbit coupling has inverted the bands.", "With spin–orbit coupling a gap in r²SCAN+U is usually too narrow, unless the bands are inverted, so it needn't be nearer the real one than the gap without."], "caution": "Some of these results are doubtful; see the notes after them.", "structure": {"cell": {"a": 4.386, "c": 32.835}, "sites": [["Cs", "4e", 0, 0, 0.2934], ["Cs", "4e", 0, 0, 0.432], ["Np", "2a", 0, 0, 0], ["Np", "4e", 0, 0, 0.136], ["O", "4c", 0, 0.5, 0], ["O", "4e", 0, 0, 0.077], ["O", "4e", 0, 0, 0.1937], ["O", "8g", 0, 0.5, 0.1376]], "relaxed_in": "r²SCAN+U (U = 1 eV on Np)", "starting_structure": "a guess, made by putting other elements into a known structure and scaling its cell"}, "values": {"magnetic_order": "antiferromagnetic", "kind_of_order_is_decided_in_this_method": true, "net_moment_μB_per_formula_unit": 0.0, "site_moments_μB": {"Np1": [2.59, -2.59], "Np2": [0.97, -0.97], "O2": [0.04, -0.04], "O3": [0.06, -0.06]}, "with_spin_orbit": {"sizes_of_spin_moments_μB": {"Np": {"from": 0.91, "to": 2.43}}}, "without_it_on_the_same_k_points": {"sizes_of_spin_moments_μB": {"Np": {"from": 0.97, "to": 2.59}}}, "list_of_orders": [{"order": "the ground state's order (spins opposed in all of the Np1–Np1 pairs at 4.38 Å, all of the Np2–Np2 pairs at 4.38 Å, all of the Np1–Np2 pairs at 4.45 Å and half of the Np2–Np2 pairs at 8.11 Å)", "energy_meV_per_magnetic_atom": -3.9}, {"order": "spins opposed in all of the Np1–Np1 pairs at 4.38 Å, all of the Np2–Np2 pairs at 4.38 Å, none of the Np1–Np2 pairs at 4.45 Å and half of the Np2–Np2 pairs at 8.11 Å", "energy_meV_per_magnetic_atom": -3.0}, {"order": "spins opposed in none of the Np1–Np1 pairs at 4.38 Å, none of the Np2–Np2 pairs at 4.38 Å, all of the Np1–Np2 pairs at 4.45 Å and all of the Np2–Np2 pairs at 8.11 Å", "energy_meV_per_magnetic_atom": -0.2}, {"order": "parallel spins", "energy_meV_per_magnetic_atom": 0}]}, "ground_state": {"method": "r²SCAN+U", "program": "dft", "energy_above_hull_meV_per_atom": 70}, "notes_on_the_results": {"notes": ["By their coarse meshes of k-points, the list's energies can be several meV off.", "Spins are opposed in all of the Np1–Np1 pairs at 4.39 Å and in all of the Np2–Np2 pairs at 4.39 Å. The pairs that O bridges at over 140° are Np–O–Np at 4.39 Å (177 to 180°) and 4.47 Å (180°), all opposed.", "This is the lowest state found from ten collinear starts. The list's distances and energies, per Np, are from rougher runs with fewer k-points, on the structure relaxed from parallel spins. With the two compared states relaxed and with the full k-points, this state lies 7.2 meV per Np below parallel spins. The list leaves out further states, from −0.1 up. In the list, the states at −0.2 and 0 are metals.", "The electrons with a U may settle in several states, and this is the lowest that a search found in this cell. A run that starts from free atoms' orbitals, with high parallel spins, ends instead in a metal. That lies 24 meV per atom above the lowest state that a search of the orbitals finds, with both on a starting guess that a learned potential had relaxed and DFT hadn't."]}}